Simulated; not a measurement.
{"formula": "YBiSn2O7", "space_group": "Imma", "property": "large polarons", "method": {"name": "r²SCAN, by Fröhlich's model and Feynman's solution of it, from the band masses, the Born charges and the vibrations at Γ", "program": "dft", "known_error": "In our tests on six simple semiconductors and halides, the electrons' coupling lay within 20% of the value that follows from measurements in five (listed by Devreese, arXiv:cond-mat/0004497) and was half of it in CuCl (whose measured phonon we took from memory), and holes, edges of d or f bands and compounds of Pb, Bi or Po weren't tested."}, "notes": ["Spin–orbit coupling is left out. Where an edge is made of the levels of Bi or Sn, other than s levels, it can change that carrier's mass severalfold, and the other values change with the mass.", "Masses are in electron masses, at the polar phonons' energy from each band edge, and α is the Fröhlich coupling. The model leaves out short-range forces, which can trap a carrier whatever its α.", "Here k is in the reciprocal vectors of the cell that is given.", "The remaining notes are on the crystal's structure and ground state.", "With spin–orbit coupling a gap in r²SCAN is usually too narrow, so it needn't be nearer the real one than the gap without."], "caution": "Some of these results are doubtful; see the notes after them.", "values": {"electron_frohlich_coupling": null, "electron_polaron_binding_meV": null, "electron_polaron_mass_m_e": null, "hole_frohlich_coupling": null, "hole_polaron_binding_meV": null, "hole_polaron_mass_m_e": null, "mean_longitudinal_polar_phonon_meV": null}, "structure": {"cell": {"a": 7.397, "b": 7.455, "c": 10.526}, "sites": [["Y", "4a", 0, 0, 0], ["Bi", "4c", 0.25, 0.25, 0.25], ["Sn", "4b", 0, 0, 0.5], ["Sn", "4d", 0.25, 0.25, 0.75], ["O", "4e", 0, 0.25, 0.1158], ["O", "4e", 0, 0.25, 0.4172], ["O", "4e", 0, 0.25, 0.8344], ["O", "16j", 0.2123, 0.0432, 0.6226]], "relaxed_in": "r²SCAN", "starting_structure": "a calculated one from the Materials Project"}, "ground_state": {"method": "r²SCAN", "program": "dft", "energy_above_hull_meV_per_atom": 9, "magnetic_order": "none"}, "notes_on_the_results": {"notes": ["A vibration at Γ is imaginary, at 58i cm⁻¹, so the crystal would distort. That vibration's kinetic energy is 83% Bi.", "ε∞ is 4.69. What follows is for the undistorted crystal, and leaves out any vibration that stays imaginary with the long wave's own field. By the others, 1/ε∞ − 1/ε₀, as a mean over directions, is 0.190. The longitudinal polar modes that screen most lie between 15 and 84 meV. One mean stands for them only roughly. Of all this, only ε∞ counts as a value.", "Electrons, at the zone-boundary point k = (0, 0, 1): the conductivity mass is 0.49, and α uses ⟨√m⟩² = 0.51. Summed over the polar modes, α is 2.32, and with a mean phonon of 52 meV the length √(ħ/2mω) is 12.0 Å. The polaron is bound by 124 meV, and its mass is 0.80. None of these numbers for the electrons counts as a value, since the crystal would distort.", "Holes, at the zone-boundary point k = (0, 0, 1): the conductivity mass is 1.3, and α uses ⟨√m⟩² = 1.4. Summed over the polar modes, α is 3.82, and with a mean phonon of 52 meV the length √(ħ/2mω) is 7.2 Å. The polaron is bound by 209 meV, and its mass is 3.6. With the band's anisotropy, the coupling is taken to add to the polaron's mass as α = 4.23 would in a round band. By direction and band, the masses run from about 0.74 to 2.3 or more, so one mass stands for them only roughly. None of these numbers for the holes counts as a value, since the crystal would distort.", "The remaining notes are on the crystal's structure and ground state.", "Without spin–orbit coupling, a wide gap in r²SCAN of an oxide of Bi is typically within about 10% of the measured edge of absorption."]}, "run_times": {"this_property": ["r²SCAN DFPT Γ-point phonons, permittivity and Born charges with their ground state (22 atoms, 3×3×3 k-mesh, further k-points of its own for the field's response): 2.2 min on 4 vCPUs (Intel Xeon 6975P-C).", "r²SCAN single point with band energies (22 atoms, 3×3×3 k-mesh, bands at 56 k-points): 7 s on 16 vCPUs (AMD EPYC).", "r²SCAN single point with band energies, 2 runs (22 atoms, 3×3×3 k-mesh, bands at 10 k-points): 10 to 11 s each on 4 vCPUs (Intel Xeon).", "Together these used 12 vCPU-minutes."]}}